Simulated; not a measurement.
{"formula": "HfMn2", "space_group": "P6_3/mmc", "property": "relaxed structure and ground state", "method": {"name": "BLYP", "program": "dft", "in_general": "The crystal is relaxed with density functional theory in a plane-wave PAW code, using BLYP, a GGA functional, with spin. DFT starts from a learned potential's guess (PET-MAD or PET-OMat) where that lies near the starting structure, and from the starting structure too where the guess goes far. A few collinear magnetic orders are tried wherever a moment survives, and the relaxation keeps the starting symmetry unless such an order lowers it. All this is at 0 K, for perfectly ordered crystals, without zero-point energy, spin–orbit coupling, a Hubbard U or long-range dispersion forces."}, "structure": {"cell": {"a": 4.981, "c": 8.233}, "sites": [["Hf", "4f", "1/3", "2/3", 0.064], ["Mn", "2a", 0, 0, 0], ["Mn", "6h", 0.8291, 0.6582, 0.25]], "relaxed_in": "BLYP", "starting_structure": "a measured one from the Crystallography Open Database", "before_relaxation": {"space_group": "P6_3/mmc", "cell": {"a": 4.995, "c": 8.213}, "sites": [["Hf", "4f", "1/3", "2/3", 0.063], ["Mn", "2a", 0, 0, 0], ["Mn", "6h", 0.833, 0.666, 0.25]]}}, "values": {"volume_Å3_per_atom": 14.74, "density_g_per_cm3": 10.83, "formation_energy_eV_per_atom": -0.231, "band_gap_eV": 0.0, "magnetic_order": "antiferromagnetic", "net_spin_moment_μB_per_formula_unit": 0.0, "largest_atomic_spin_moment_μB": 1.36}, "measured": ["Measured at an unlisted temperature: a = 4.995 Å and c = 8.213 Å (Wernick and Haszko, Journal of Physics and Chemistry of Solids 18, 207, 1961; COD 1523075). The relaxed volume is 0.3% smaller. In the measured cell, the relaxed fractional coordinates put every atom within 0.04 Å of its measured place."], "notes_on_the_results": {"notes": ["Relaxed HfMn₂: space group P6_3/mmc, 12 atoms in the primitive cell, 14.74 Å³ per atom, 10.83 g/cm³", "Neighbours: Hf has 12 Mn (9 at 2.92 and 3 at 2.94 Å) and 4 Hf at 3.06 Å. Mn1 has 6 Mn at 2.53 Å and 6 Hf at 2.92 Å [icosahedron]. Mn2 has 6 Mn (2 at 2.43, 2 at 2.53 and 2 at 2.55 Å) and 6 Hf (4 at 2.92 and 2 at 2.94 Å) [icosahedron].", "Formation energy: −0.231 eV per atom, from hcp Hf (space group P6_3/mmc) and α-Mn (space group I-43m, taken as ferrimagnetic, unlike the real metal).", "Magnetism: undecided, since the lowest states are too close to rank with confidence. One has a net moment of 1.3 μB per formula unit, and the results here are for another, which is antiferromagnetic, with no net moment. Spins are opposed in 2/3 of the Mn2–Mn2 pairs at 2.43 Å and in half of the Mn1–Mn2 pairs at 2.53 Å. The moments within atomic spheres, whose radii are about 0.4 of each atom's shortest bond and so grow with it, are Mn1 ±1.36; Mn2 ±1.23 and ±0.94 μB.", "This is the lowest state found from 31 collinear starts. On the structure relaxed from parallel spins, rougher runs with fewer k-points give the states these energies in meV per Mn, by the share of pairs that are opposed: parallel (0.5 to 1.2 μB on Mn), 0; this order (2/3 of Mn2–Mn2 at 2.40 Å, half of Mn1–Mn2 at 2.53 Å and all of Mn1–Mn1 at 4.13 Å), +3.7; 2/3 of Mn2–Mn2 at 2.40 Å, none of Mn1–Mn2 at 2.53 Å and none of Mn1–Mn1 at 4.13 Å (0.2 to 1.2 μB on Mn), +7.9. With each relaxed and with the full k-points, this state lies 1.4 meV per Mn below parallel spins. The list leaves out further states, from +11.1 up.", "This order strains the crystal by up to 1.5% and shifts atoms by up to 0.04 Å, which is averaged out in the structure above.", "Band gap (BLYP): none, so it is a metal. The density of states at the Fermi level, averaged over about 0.1 eV, is 1.15 per eV per atom."]}, "run_times": {"this_calculation": ["BLYP single point, 13 runs (12 atoms): from 5 s (245 k-points, light settings) to 92 s (600 k-points, spin-polarised) on 4 vCPUs, summing to 7.5 min.", "BLYP single point, 8 runs (spin-polarised): from 16 s (24 atoms, 96 k-points, light settings) to 2.3 min (24 atoms, 300 k-points) on 16 vCPUs, summing to 6.9 min.", "BLYP relaxation, 5 runs (spin-polarised): from 16 s (12 atoms, 320 k-points, 5 steps) to 2.8 min (12 atoms, 245 k-points, 8 steps) on 16 vCPUs, summing to 8.3 min.", "BLYP single point, 10 runs (12 atoms, 245 k-points, spin-polarised, light settings): 33 s to 10 min each on 4 vCPUs, summing to 38 min.", "BLYP single point, 13 runs (spin-polarised, light settings): from 74 s to 11 min (both of those: 24 atoms, 120 k-points) on 16 vCPUs, summing to 53 min.", "BLYP single point with band energies (24 atoms, 300 k-points, bands at 137 k-points, spin-polarised): 3.2 min on 16 vCPUs (Intel Xeon).", "Together these used 22 vCPU-hours."]}}